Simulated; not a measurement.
{"formula": "V5MoRu4", "space_group": "P4/mmm", "property": "plasma frequency and Fermi velocity", "method": {"name": "r²SCAN", "program": "The DFT code and BoltzTraP2 26.3.1", "known_error": "In our tests on 28 metals, its plasma frequencies missed the measured ones by 13% in the median and were mostly too high, most of all in the magnets Fe and FeSn, at 1.7 and 2.6 times the measured."}, "notes": ["BoltzTraP2 interpolated the bands from 13448 irreducible k-points. The sums over the Fermi surface are at 300 K, without spin–orbit coupling. The plasma frequency is Drude's, unscreened. All electrons are taken to have one mean free path λ, which isn't calculated. Correlations that make electrons heavier are left out.", "These are the figures of the magnetic order that is given, and can change much with that order.", "The remaining notes are on the crystal's structure and ground state.", "r²SCAN can give a metal moments that are too large, or that the real one lacks, and can choose the wrong order."], "values": {"plasma_frequency_eV": 4.81, "rms_fermi_velocity_1e5_m_per_s": 3.69, "resistivity_times_mean_free_path_1e-16_ohm_m2": 8.6, "lowest_plasma_frequency_eV": 4.07, "highest_plasma_frequency_eV": 5.14, "resistivity_times_mean_free_path_along_best_axis_1e-16_ohm_m2": 7.54, "resistivity_times_mean_free_path_along_worst_axis_1e-16_ohm_m2": 12.0, "spin_polarisation_of_current_percent": 26}, "structure": {"cell": {"a": 3.005, "c": 15.045}, "sites": [["V", "1a", 0, 0, 0], ["V", "2g", 0, 0, 0.1992], ["V", "2g", 0, 0, 0.4004], ["Mo", "1d", 0.5, 0.5, 0.5], ["Ru", "2h", 0.5, 0.5, 0.0986], ["Ru", "2h", 0.5, 0.5, 0.298]], "relaxed_in": "r²SCAN", "starting_structure": "a calculated one from the Alexandria database"}, "ground_state": {"method": "r²SCAN", "program": "dft", "energy_above_hull_meV_per_atom": 22, "magnetic_order": "ferromagnetic"}, "notes_on_the_results": {"notes": ["The plasma frequency is 5.14 eV in the ab plane and 4.07 along c, with a root mean square of 4.81.", "The resistivity times λ is 7.54 × 10⁻¹⁶ Ω m² in the ab plane and 12.0 along c, with a harmonic mean of 8.60.", "The mean plasma frequency is 3.81 eV for the majority spin and 2.93 eV for the minority spin, which add in squares. In these sums the two spins have 0.72 and 0.16 states per eV and atom, with root-mean-square velocities of 3.24 and 5.24 × 10⁵ m/s. With one relaxation time, the current's spin polarisation is 26%, in favour of the majority spin."]}, "run_times": {"this_property": ["r²SCAN single point with band energies, 55 runs (10 atoms, 676 k-points, spin-polarised): from 16 s (bands at 70 k-points) to 37 s (bands at 517 k-points) on 16 vCPUs (AMD EPYC), summing to 24 min.", "BoltzTraP2, band interpolation and Boltzmann transport, 5 runs (10 atoms): from 6 s (26 bands, 70 irreducible k-points) to 53 s (26 bands, 2,480 irreducible k-points) on 4 vCPUs, summing to 91 s.", "BoltzTraP2, band interpolation and Boltzmann transport, 2 runs (10 atoms, 26 bands): 3.6 min (6,446 irreducible k-points) and 17 min (13,448 irreducible k-points) on 32 vCPUs.", "Together these used 17 vCPU-hours."]}}